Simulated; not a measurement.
{"material": "amorphous SiO₂/largely crystalline HfO₂ with an oxide layer of 75% Mo and 25% La", "family": "dipole layers between amorphous silica and largely crystalline hafnia", "design": {"dopant": "Mo", "codopant": "La", "share": 25}, "added_cations_1e14_per_cm2": {"La": 1.81, "Mo": 5.44}, "method": "Learned potentials made this structure. NEP89 quenched the two films, and PET-MAD relaxed them, and then, with every mass set to 25 u, melted the middle of the stack at 5000 K, held it at 3200 K for 4.5 ps, cooled it to 1400 K in 9 ps and then to 100 K, and relaxed it. r²SCAN at 500 eV (PAW, Γ point, dipole correction) then relaxed it for up to 12 steps, towards 0.12 eV/Å. Atoms tagged 0 stayed where the potentials put them, and those tagged 2 moved as one body. The undoped stacks' and crystalline oxides' values were calculated beforehand in the DFT code, with the same PAW files. A threshold shift is the vacuum step of a blank, which is the same stack with a layer of HfO₂, less this stack's.", "check_against_measurements": "This method missed its check: for six elements, differences between mean shifts were 0.32 V off, where 0.25 was allowed and predicting no change gives 0.44. That supports a large change's direction, and not its size. The other quantities are unchecked. No measured shift was compared for Mo.", "limits": "There is no silicon channel, gate metal or fixed charge, and the layer was put at the interface by hand. The potentials have no explicit long-range electrostatics. PET-MAD's energies favour large dipoles more than r²SCAN's do, so it probably exaggerates differences between layers. The slab's free faces can set its gap. The melt's height is fixed by an assumed volume for each oxide, which the added thickness mostly repeats.", "note": "This is one small glass. Its step scatters from glass to glass by 0.6 to 1.2 V, depending on the layer, so only the mean of many is a prediction. A state's shares are as the DFT code divides it among the atoms, and another division would give other shares.", "zero_of_the_shifts": "The blank only adds HfO₂ to HfO₂, which should shift nothing, yet its vacuum step lies 0.26 ± 0.05 V from that of the stack with no layer, for an unknown cause. So the zero of these shifts is unsure by about that much, and those from the blank were mostly more negative than the measured ones.", "threshold_shift_of_all_cells_V": {"mean": -0.326, "standard_error": 0.084, "cells": 125, "mean_from_the_stack_with_no_layer": -0.053}, "r2SCAN": {"vacuum_step_hafnia_less_silica_eV": -2.056, "slab_gap_eV": 2.346, "highest_filled_state_shares": {"O": 0.94, "Si": 0.02, "Hf": 0.01, "La": 0.02, "Mo": 0.01}, "lowest_empty_state_shares": {"O": 0.38, "Si": 0.01, "Hf": 0.03, "La": 0.0, "Mo": 0.58}, "threshold_shift_V": 0.28, "largest_force_left_eV_per_angstrom": 0.188, "dopants": {"La": {"effective_coordination_number": 4.65, "oxygen_bond_angstrom": 2.374, "share_of_its_oxygens_on_Si": 0.33, "share_of_its_oxygens_on_Hf": 0.33}, "Mo": {"effective_coordination_number": 4.19, "oxygen_bond_angstrom": 1.81, "share_of_its_oxygens_on_Si": 0.17, "share_of_its_oxygens_on_Hf": 0.59}}, "Si_O_Si_bridges": 43, "oxygens_on_one_Si": 10, "O_O_bonds": 0}, "structure_from_the_learned_potentials": {"cell_angstrom": [10.5, 10.5, 31.0], "elements": "O O Si O Si Si Si O O O O Si O O O O O O O Si O Si O Si O Si Si O O Si O Si O O O O O Si O O Si O Si Si O O Si O O O O Si Si O O O Si O Si O O O O O O O O Si O Si Si O O O O O Hf O O Hf Hf Hf O O Hf O O O O O Hf O O Hf Hf Hf Hf O O O O O Hf O Hf O O O Hf O O O O O O O Hf Hf Hf Hf Hf O Hf Hf O O O O O O Hf O O Hf O O O Hf O O Hf O O O La O O O O O O O O O Mo O O O O Mo O O Mo O O O O Mo La Mo O Mo O", "tags": "10101110010010010110101010010010010000111011101000000100111001110110001011212111111121122221121212111121122121122222111111212111111121111221111111111111111111111111111111111", "positions_angstrom": [[3.682, 1.386, 10.161], [4.858, 1.587, 7.747], [5.004, 6.907, 9.612], [4.294, 5.002, 6.826], [0.418, 4.541, 11.705], [4.31, 0.923, 11.597], [2.855, 5.996, 14.806], [9.667, 4.363, 6.23], [8.791, 8.791, 8.373], [0.554, 3.484, 12.89], [9.619, 6.216, 7.893], [8.195, 3.984, 6.851], [4.13, 6.3, 10.829], [8.882, 0.385, 5.279], [7.023, 5.058, 6.494], [10.011, 4.033, 10.454], [2.601, 3.229, 6.014], [2.5, 9.964, 15.137], [6.896, 0.068, 10.318], [2.325, 1.642, 6.115], [0.747, 3.05, 16.978], [7.65, 1.052, 6.124], [9.934, 8.651, 12.499], [9.894, 7.629, 8.63], [1.728, 7.571, 11.45], [5.708, 5.776, 7.082], [1.197, 8.036, 6.354], [10.294, 5.971, 12.297], [0.794, 8.129, 7.951], [0.125, 5.529, 6.799], [6.019, 8.026, 10.151], [8.999, 10.402, 8.379], [2.305, 1.253, 7.718], [2.939, 6.142, 13.194], [0.942, 1.291, 5.372], [7.701, 0.554, 7.676], [5.988, 5.991, 8.67], [3.509, 1.893, 8.625], [4.749, 9.854, 11.504], [5.967, 4.794, 13.182], [2.712, 6.253, 11.622], [0.524, 9.231, 5.501], [6.2, 9.31, 11.072], [8.607, 9.508, 12.82], [7.812, 2.526, 10.647], [8.339, 3.732, 8.447], [0.117, 7.433, 11.652], [3.242, 3.494, 8.634], [4.696, 9.592, 7.191], [5.389, 7.23, 6.421], [7.774, 2.646, 6.072], [4.857, 0.524, 6.489], [4.173, 8.086, 7.098], [7.637, 5.103, 10.892], [3.883, 7.493, 8.592], [3.593, 0.827, 5.506], [8.444, 3.91, 10.07], [6.403, 7.336, 15.894], [7.494, 5.092, 12.54], [1.544, 5.079, 7.459], [6.196, 0.616, 5.591], [8.603, 0.576, 12.312], [3.108, 0.831, 12.752], [9.932, 7.442, 10.203], [0.556, 6.672, 5.733], [9.356, 0.515, 9.824], [1.872, 4.964, 11.09], [10.387, 0.167, 5.859], [2.803, 8.039, 6.238], [2.924, 4.26, 7.229], [8.151, 0.983, 10.791], [10.269, 0.291, 7.469], [4.983, 2.654, 22.336], [8.5, 0.942, 22.898], [6.071, 4.354, 23.898], [2.8, 9.21, 19.193], [1.796, 6.1, 24.874], [4.972, 6.087, 22.499], [4.367, 0.813, 20.686], [8.721, 4.406, 20.717], [1.66, 6.476, 21.107], [8.152, 4.19, 17.294], [2.229, 2.208, 14.979], [8.405, 7.778, 22.878], [9.481, 0.852, 24.652], [9.807, 4.734, 18.537], [4.903, 4.17, 19.696], [6.069, 0.854, 23.905], [8.267, 2.601, 24.999], [3.125, 7.852, 24.836], [6.959, 6.106, 23.279], [4.445, 5.528, 15.119], [5.082, 9.517, 22.276], [1.796, 9.598, 24.878], [4.046, 7.896, 23.082], [6.959, 2.603, 23.28], [6.108, 0.711, 17.359], [8.265, 6.096, 24.995], [3.681, 7.47, 20.916], [9.902, 1.462, 15.044], [10.068, 10.109, 20.554], [9.699, 1.331, 18.522], [9.483, 4.352, 24.64], [5.021, 6.062, 18.179], [5.657, 2.3, 20.138], [3.121, 0.85, 24.826], [0.044, 2.594, 23.936], [7.599, 6.487, 13.42], [6.959, 9.604, 23.283], [8.499, 4.364, 22.859], [9.875, 2.601, 20.93], [8.264, 9.598, 25.005], [0.043, 6.099, 23.939], [0.043, 9.598, 23.948], [6.068, 7.854, 23.906], [0.756, 4.347, 25.712], [4.02, 4.343, 23.018], [4.082, 0.765, 22.956], [4.481, 9.358, 19.956], [8.663, 0.929, 20.588], [0.403, 3.49, 14.868], [6.065, 7.85, 19.729], [9.481, 7.852, 24.648], [6.909, 8.01, 17.822], [3.123, 4.354, 24.824], [2.545, 6.28, 23.044], [6.924, 0.893, 19.262], [0.505, 7.823, 21.758], [10.196, 9.824, 16.654], [7.533, 9.743, 16.916], [5.245, 6.127, 20.336], [2.75, 9.626, 23.047], [0.756, 0.852, 25.721], [1.296, 3.17, 21.374], [5.1, 7.734, 13.524], [7.656, 1.654, 16.328], [1.854, 2.459, 19.631], [1.795, 2.599, 24.872], [0.755, 7.846, 25.72], [7.619, 9.694, 21.348], [9.224, 8.373, 20.996], [5.249, 9.499, 18.001], [2.903, 4.548, 21.302], [2.506, 2.481, 22.931], [1.832, 8.6, 17.239], [2.685, 7.31, 15.674], [7.296, 2.542, 21.314], [5.439, 1.801, 12.316], [6.942, 5.539, 21.236], [6.224, 4.074, 16.47], [1.854, 0.613, 17.496], [1.007, 6.893, 19.137], [0.366, 4.897, 21.275], [5.087, 2.316, 18.11], [9.802, 6.585, 18.423], [7.242, 8.892, 12.247], [8.308, 3.82, 13.068], [1.67, 4.951, 15.102], [7.887, 6.151, 17.682], [5.885, 6.532, 14.37], [8.791, 8.242, 18.798], [9.099, 6.4, 20.332], [8.97, 0.206, 15.868], [9.181, 4.099, 15.642], [3.288, 4.088, 17.159], [10.304, 7.098, 16.844], [4.895, 1.045, 15.432], [3.258, 0.879, 14.585], [6.695, 2.632, 14.02], [4.848, 4.294, 17.699], [8.456, 9.676, 14.437], [0.881, 1.838, 18.205], [7.556, 3.634, 19.143]]}, "structure_after_r2SCAN": {"cell_angstrom": [10.5, 10.5, 31.0], "elements": "O O Si O Si Si Si O O O O Si O O O O O O O Si O Si O Si O Si Si O O Si O Si O O O O O Si O O Si O Si Si O O Si O O O O Si Si O O O Si O Si O O O O O O O O Si O Si Si O O O O O Hf O O Hf Hf Hf O O Hf O O O O O Hf O O Hf Hf Hf Hf O O O O O Hf O Hf O O O Hf O O O O O O O Hf Hf Hf Hf Hf O Hf Hf O O O O O O Hf O O Hf O O O Hf O O Hf O O O La O O O O O O O O O Mo O O O O Mo O O Mo O O O O Mo La Mo O Mo O", "tags": "10101110010010010110101010010010010000111011101000000100111001110110001011212111111121122221121212111121122121122222111111212111111121111221111111111111111111111111111111111", "positions_angstrom": [[3.642, 1.353, 10.155], [4.858, 1.587, 7.747], [5.001, 6.894, 9.612], [4.294, 5.002, 6.826], [0.438, 4.462, 11.703], [4.177, 0.772, 11.577], [2.948, 5.797, 14.772], [9.667, 4.363, 6.23], [8.791, 8.791, 8.373], [0.56, 3.373, 12.87], [9.619, 6.216, 7.893], [8.195, 3.984, 6.851], [4.114, 6.297, 10.826], [8.882, 0.385, 5.279], [7.023, 5.058, 6.494], [10.046, 3.925, 10.451], [2.601, 3.229, 6.014], [2.487, 9.661, 15.088], [6.919, 0.022, 10.342], [2.325, 1.642, 6.115], [1.135, 2.874, 16.977], [7.65, 1.052, 6.124], [9.89, 8.574, 12.532], [9.894, 7.629, 8.63], [1.69, 7.522, 11.441], [5.708, 5.776, 7.082], [1.197, 8.036, 6.354], [10.284, 5.887, 12.27], [0.794, 8.129, 7.951], [0.125, 5.529, 6.799], [6.072, 7.957, 10.16], [8.999, 10.402, 8.379], [2.305, 1.253, 7.718], [2.906, 6.152, 13.195], [0.942, 1.291, 5.372], [7.701, 0.554, 7.676], [5.988, 5.991, 8.67], [3.509, 1.893, 8.625], [4.728, 9.752, 11.404], [5.988, 4.682, 13.051], [2.698, 6.227, 11.619], [0.524, 9.231, 5.501], [6.215, 9.253, 11.065], [8.584, 9.463, 12.874], [7.809, 2.463, 10.635], [8.339, 3.732, 8.447], [0.082, 7.373, 11.657], [3.242, 3.494, 8.634], [4.696, 9.592, 7.191], [5.389, 7.23, 6.421], [7.774, 2.646, 6.072], [4.857, 0.524, 6.489], [4.173, 8.086, 7.098], [7.698, 5.03, 10.867], [3.883, 7.493, 8.592], [3.593, 0.827, 5.506], [8.48, 3.836, 10.057], [6.479, 7.066, 15.853], [7.531, 4.958, 12.496], [1.544, 5.079, 7.459], [6.196, 0.616, 5.591], [8.61, 0.528, 12.333], [2.945, 0.478, 12.654], [9.913, 7.428, 10.204], [0.556, 6.672, 5.733], [9.381, 0.49, 9.829], [1.895, 4.903, 11.114], [10.387, 0.167, 5.859], [2.803, 8.039, 6.238], [2.924, 4.26, 7.229], [8.179, 0.928, 10.804], [10.269, 0.291, 7.469], [4.875, 2.17, 22.3], [8.401, 0.457, 22.827], [5.974, 3.857, 23.839], [2.752, 8.795, 19.177], [1.699, 5.603, 24.816], [4.883, 5.592, 22.438], [4.312, 0.36, 20.622], [8.616, 3.936, 20.628], [1.548, 5.927, 21.005], [8.238, 3.41, 17.25], [2.353, 1.904, 14.909], [8.34, 7.276, 22.808], [9.384, 0.355, 24.594], [9.735, 4.109, 18.585], [4.758, 3.79, 19.662], [5.973, 0.356, 23.846], [8.171, 2.104, 24.94], [3.029, 7.355, 24.777], [6.862, 5.609, 23.221], [4.536, 5.303, 14.936], [4.985, 9.03, 22.213], [1.7, 9.1, 24.819], [3.935, 7.398, 23.012], [6.863, 2.106, 23.221], [6.054, 0.264, 17.262], [8.168, 5.599, 24.936], [3.615, 6.962, 20.833], [10.08, 1.159, 15.184], [9.866, 9.644, 20.252], [9.6, 1.192, 17.907], [9.386, 3.855, 24.581], [5.279, 5.674, 18.136], [5.545, 1.91, 20.063], [3.025, 0.353, 24.767], [-0.052, 2.097, 23.878], [7.628, 6.368, 13.342], [6.863, 9.107, 23.224], [8.416, 3.846, 22.806], [9.732, 2.065, 20.786], [8.168, 9.101, 24.947], [-0.053, 5.602, 23.88], [-0.053, 9.101, 23.889], [5.972, 7.357, 23.848], [0.66, 3.85, 25.654], [3.906, 3.87, 22.949], [3.984, 0.283, 22.894], [4.449, 8.915, 19.901], [8.466, 0.413, 20.623], [0.586, 3.21, 14.838], [6.086, 7.445, 19.726], [9.385, 7.355, 24.59], [6.918, 7.548, 17.784], [3.027, 3.857, 24.766], [2.459, 5.78, 22.992], [6.847, 0.49, 19.234], [0.439, 7.346, 21.652], [10.177, 9.353, 16.614], [7.565, 9.42, 16.975], [5.233, 5.716, 20.268], [2.647, 9.132, 22.994], [0.659, 0.355, 25.663], [1.129, 2.638, 21.362], [5.121, 7.639, 13.527], [7.575, 1.424, 16.32], [1.74, 1.937, 19.635], [1.698, 2.102, 24.814], [0.658, 7.349, 25.661], [7.54, 9.17, 21.323], [9.18, 7.849, 20.882], [5.231, 9.057, 17.962], [2.721, 4.0, 21.286], [2.39, 1.941, 22.888], [1.748, 8.193, 17.256], [2.83, 7.009, 15.791], [7.176, 2.109, 21.262], [5.205, 1.638, 12.459], [6.886, 5.084, 21.209], [6.315, 3.715, 16.361], [1.798, 0.258, 17.421], [0.948, 6.297, 19.091], [0.224, 4.373, 21.25], [5.057, 1.925, 18.022], [9.707, 5.998, 18.271], [7.199, 8.88, 12.3], [8.297, 3.678, 13.075], [1.809, 4.696, 15.023], [7.956, 5.586, 17.564], [5.93, 6.381, 14.274], [8.799, 7.707, 18.657], [9.009, 5.91, 20.236], [9.053, -0.015, 16.014], [9.367, 3.709, 15.688], [3.494, 3.907, 16.98], [10.397, 6.504, 16.773], [4.925, 0.593, 15.373], [3.296, 0.515, 14.474], [6.666, 2.474, 13.988], [5.014, 3.899, 17.65], [8.414, 9.653, 14.475], [0.893, 1.56, 18.061], [7.308, 3.266, 19.086]]}, "run_times": ["melt and quench of 2 cells with the learned potential PET-MAD, 64 runs (173 atoms): 2,351 to 5,609 s each on 4 vCPUs (AMD EPYC, Intel Xeon).", "r²SCAN relaxation, 127 runs (173 atoms): 161 to 933 s each on 16 vCPUs (AMD EPYC, Intel Xeon).", "HSE06 single point, 4 runs (173 atoms): 524 to 1,061 s each on 16 vCPUs (AMD EPYC, Intel Xeon)."]}